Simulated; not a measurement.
{"formula": "AgPdRhO4", "space_group": "Imma", "property": "lattice thermal conductivity", "of": {"temperature_K": 600}, "method": {"name": "the phonons' Boltzmann equation with three-phonon, four-phonon and isotope scattering, and wave-like tunnelling between branches, on forces from r²SCAN", "program": "The DFT code, phono3py 4.13 and FourPhonon 1.3, with our own scripts for the force constants", "known_error": "In our test of r²SCAN near 300 K on 44 crystals that are bonded in three dimensions, it lay typically 13% above single crystals' measured values and 50% above polycrystals', and one in ten was off by a factor of 2."}, "notes": ["The crystal is taken as perfectly ordered, and any mixing of its elements on one kind of site, as in a solid solution, would usually lower the conductivity, and greatly if their masses differ widely.", "The conductivity is a mean over directions, for the perfect lattice as it is at 0 K, whether or not that survives to this temperature.", "The force constants were fitted to the forces in 100 randomly displaced supercells, without the long-range forces of Born charges, for which the crystal's gap in r²SCAN is too narrow.", "The strongest bonds set the cubic forces' share, which says little of a loosely held atom.", "The carriers' medians are weighted by the heat that each mode carries, and that of the free path needn't be the product of the other two. These medians follow whichever modes still carry the heat, so more scattering can raise them.", "Branches are counted from the lowest at each wavevector.", "The phonons' mesh has 630 wavevectors, and a listed mode's share of the heat is that of all its equivalent wavevectors together. The modes nearest Γ also stand for the longer waves that the mesh misses, so their shares, and those of the lowest frequencies, depend on the mesh.", "Tunnelling between branches is in the conductivity, and is left out of the shares of the heat and of the medians.", "Wavevectors q are in the reciprocal axes of the conventional cell.", "The remaining notes are on the crystal's structure and ground state.", "r²SCAN puts Cu's and Ag's filled d levels too high, so such a compound's gap is typically 0.8 to 1.5 eV too narrow, and can close."], "structure": {"cell": {"a": 6.246, "b": 6.291, "c": 8.769}, "sites": [["Ag", "4e", 0, 0.25, 0.6283], ["Pd", "4a", 0, 0, 0], ["Rh", "4c", 0.25, 0.25, 0.25], ["O", "8h", 0, 0.0427, 0.2299], ["O", "8i", 0.2096, 0.25, 0.0187]], "relaxed_in": "r²SCAN", "starting_structure": "a calculated one from the Alexandria database"}, "values": {"conductivity_W_per_m_K": 3.4, "conductivity_by_axis_W_per_m_K": {"a": 3.6, "b": 3.1, "c": 3.4}, "isotopically_pure_conductivity_W_per_m_K": 3.4, "conductivity_in_100_nm_grains_W_per_m_K": 2.9, "conductivity_by_axis_within_one_100_nm_grain_W_per_m_K": {"a": 3.0, "b": 2.7, "c": 2.9}, "frequency_below_which_heat_is_carried_in_100_nm_grains_cm-1": {"50%": 164, "90%": 325}, "percent_of_heat_by_the_lowest_three_branches_in_100_nm_grains": 39, "lattice_thermal_diffusivity_mm2_per_s": 1.1, "isochoric_heat_capacity_MJ_per_m3_K": 3.13, "heat_carriers": {"median_free_path_nm": 5.2, "median_speed_km_per_s": 2.2, "median_lifetime_ps": 2.2, "percent_of_heat_capacity_that_carries_half_the_heat": 3.6}, "frequency_below_which_heat_is_carried_cm-1": {"50%": 131, "90%": 312}, "percent_of_heat_by_frequency_cm-1": {"0 to 50": 35, "50 to 100": 13, "100 to 150": 6, "150 to 200": 9, "200 to 250": 19, "250 to 300": 8, "300 to 350": 4, "350 to 400": 0, "400 to 450": 1, "over 450": 5}, "percent_of_heat_by_branch": {"1": 15, "2": 16, "3": 17, "4": 0, "5": 0, "6": 0, "7 to 42": 52}, "modes_that_carry_the_most_heat": [{"branch": 3, "at": "q = (1/9, 0, 0)", "equivalent_wavevectors": 2, "frequency_cm-1": 32, "speed_km_per_s": 5.2, "lifetime_ps": 34, "percent_of_heat": 3.5}, {"branch": 3, "at": "q = (0, 0, 1/5)", "equivalent_wavevectors": 2, "frequency_cm-1": 38, "speed_km_per_s": 4.9, "lifetime_ps": 24, "percent_of_heat": 3.1}, {"branch": 3, "at": "q = (1/9, 1/7, 0)", "equivalent_wavevectors": 4, "frequency_cm-1": 49, "speed_km_per_s": 4.8, "lifetime_ps": 12, "percent_of_heat": 2.4}, {"branch": 3, "at": "q = (0, 1/7, 0)", "equivalent_wavevectors": 2, "frequency_cm-1": 39, "speed_km_per_s": 4.9, "lifetime_ps": 16, "percent_of_heat": 2.0}, {"branch": 3, "at": "q = (1/9, 0, 1/5)", "equivalent_wavevectors": 4, "frequency_cm-1": 50, "speed_km_per_s": 4.7, "lifetime_ps": 8.7, "percent_of_heat": 1.6}, {"branch": 2, "at": "q = (0, 0, 1/5)", "equivalent_wavevectors": 2, "frequency_cm-1": 20, "speed_km_per_s": 2.5, "lifetime_ps": 37, "percent_of_heat": 1.3}, {"branch": 3, "at": "q = (0, 1/7, 1/5)", "equivalent_wavevectors": 4, "frequency_cm-1": 56, "speed_km_per_s": 4.6, "lifetime_ps": 6.3, "percent_of_heat": 1.2}, {"branch": 1, "at": "q = (1/9, 0, 0)", "equivalent_wavevectors": 2, "frequency_cm-1": 11, "speed_km_per_s": 1.9, "lifetime_ps": 81, "percent_of_heat": 1.2}], "heat_capacity_weighted_anharmonic_linewidth_percent_of_frequency": 3.1, "cubic_forces_at_classical_thermal_displacements_percent_of_harmonic": 20, "four_phonon_percent_of_heat_carrying_phonons_scattering": 11, "tunnelling_percent_of_conductivity": 14}, "ground_state": {"method": "r²SCAN", "program": "dft", "energy_above_hull_meV_per_atom": 43, "magnetic_order": "none"}, "notes_on_the_results": {"notes": ["The conductivity would be 11% higher without four-phonon scattering, and unchanged in the relaxation-time approximation.", "Our own correction for the longest sound waves, which phono3py's mesh samples poorly, gives 8% of the conductivity.", "The grains' walls are taken to scatter every phonon. The conductivity in grains includes 0.46 W/(m K) of tunnelling, which was calculated again with the walls' scattering added to the modes' widths. The values by axis within one grain include tunnelling.", "Tunnelling isn't calculated again for the mean values without four-phonon scattering and with one isotope of each element, but is held at 0.45 W/(m K).", "By the fitted force constants, the lowest optical mode at Γ is 92 cm⁻¹, moving the atoms mostly along c, with 99% of its kinetic energy on Ag; and the lowest mode of the waves that double the cell, at q = (0, 1/2, 1/2), is 51 cm⁻¹, with 48% of its kinetic energy on Ag, 27% on Rh, 13% on O and 12% on Pd. A mode can be low because its atoms are heavy, so these shares needn't show which atom is held most loosely.", "A separate calculation of its harmonic spectrum, by frozen waves, found no imaginary mode at its own wavevectors."]}, "run_times": {"this_property": ["Drawing of randomly displaced supercells: 2 s on 4 vCPUs (AMD EPYC).", "r²SCAN single point, 104 runs: from 20 s (56 atoms, 24 k-points) to 82 s (70 atoms, 4×4×4 k-mesh) on 16 vCPUs, summing to 57 min.", "phono3py and FourPhonon, phonon Boltzmann transport with three-phonon scattering and randomly sampled four-phonon processes, after a fit of force constants to given forces (14 atoms, 630 three-phonon q-points): 4.2 min on 16 vCPUs (AMD EPYC).", "Together these used 16 vCPU-hours."]}}